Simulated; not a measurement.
{"formula": "Li2ZnF4", "space_group": "C2/m", "property": "Bader charges", "method": {"name": "r²SCAN, with Bader's analysis of the density", "program": "our DFT code", "known_error": "In our tests on over 100 crystals, our DFT code's and VASP's mean charges of an element differed by 0.01 e in the median, and by about 0.3 e at most, in perchlorates, where our DFT code's match a calculation with all the electrons."}, "notes": ["A Bader charge is not an oxidation state: in a salt it's usually smaller, and in an alloy it also counts how the atoms share the space.", "Our own script averages the atoms' charges, and gives any maximum of the density on a bond between two like atoms of a non-metal or metalloid to those atoms.", "The remaining notes are on the crystal's structure and ground state.", "The gap of a halide in r²SCAN is typically 25 to 35% too narrow, by our tests."], "caution": "The crystal's structure or ground state is in some doubt; see the notes after the results.", "structure": {"cell": {"a": 10.639, "b": 3.148, "c": 4.928, "beta": 106.27}, "sites": [["Li", "4i", 0.3456, 0, 0.4589], ["Zn", "2a", 0, 0, 0], ["F", "4i", 0.157, 0, 0.338], ["F", "4i", 0.4336, 0, 0.1902]], "relaxed_in": "r²SCAN", "starting_structure": "a calculated one from the Alexandria database"}, "values": {"mean_charges_e": {"Li": 0.91, "Zn": 1.51, "F": -0.83}, "mean_basin_volumes_Å3": {"Li": 3.0, "Zn": 8.8, "F": 15.7}}, "ground_state": {"method": "r²SCAN", "program": "our DFT code", "energy_above_hull_meV_per_atom": 26, "magnetic_order": "none"}, "notes_on_the_results": {"notes": ["The remaining notes are on the crystal's structure and ground state.", "Learned potentials relaxed some other structures of this formula and put them higher, and DFT didn't calculate them, so one may still be lower."]}, "run_times": {"this_property": ["Our DFT code, r²SCAN single point with Bader charges (7 atoms, 512 k-points): 16 s on 4 vCPUs (Intel Xeon)."]}}